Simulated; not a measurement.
{"formula": "Nb2CuGa3", "space_group": "P6_3/mmc", "property": "plasma frequency and Fermi velocity", "method": {"name": "r²SCAN", "program": "The DFT code and BoltzTraP2 26.3.1", "known_error": "In our tests on 28 metals, its plasma frequencies missed the measured ones by 13% in the median and were mostly too high, most of all in the magnets Fe and FeSn, at 1.7 and 2.6 times the measured."}, "notes": ["BoltzTraP2 interpolated the bands from 630 irreducible k-points. The sums over the Fermi surface are at 300 K, without spin–orbit coupling. The plasma frequency is Drude's, unscreened. All electrons are taken to have one mean free path λ, which isn't calculated. Correlations that make electrons heavier are left out."], "structure": {"cell": {"a": 5.077, "c": 7.956}, "sites": [["Nb", "4f", "1/3", "2/3", 0.0684], ["Cu", "2a", 0, 0, 0], ["Ga", "6h", 0.83, 0.66, 0.25]], "relaxed_in": "r²SCAN", "starting_structure": "a calculated one from the Alexandria database"}, "values": {"plasma_frequency_eV": 2.5, "rms_fermi_velocity_1e5_m_per_s": 4.14, "resistivity_times_mean_free_path_1e-16_ohm_m2": 34.1, "lowest_plasma_frequency_eV": 2.09, "highest_plasma_frequency_eV": 3.16, "resistivity_times_mean_free_path_along_best_axis_1e-16_ohm_m2": 22.3, "resistivity_times_mean_free_path_along_worst_axis_1e-16_ohm_m2": 46.3}, "ground_state": {"method": "r²SCAN", "program": "dft", "energy_above_hull_meV_per_atom": 10, "magnetic_order": "none"}, "notes_on_the_results": {"notes": ["The plasma frequency is 2.09 eV in the ab plane and 3.16 along c, with a root mean square of 2.50. On their own k-mesh, these sums have 0.21 states per eV and atom at the Fermi level.", "The resistivity times λ is 46.3 × 10⁻¹⁶ Ω m² in the ab plane and 22.3 along c, with a harmonic mean of 34.1.", "The remaining notes are on the crystal's structure and ground state.", "The crystal lies 10 meV per atom above another structure of this formula, one from our own calculations in space group Cmcm."]}, "run_times": {"this_property": ["r²SCAN single point with band energies (12 atoms, 320 k-points, bands at 48 k-points): 23 s on 4 vCPUs (AMD EPYC).", "r²SCAN single point with band energies, 6 runs (12 atoms, 320 k-points): from 8 s (bands at 105 k-points) to 24 s (bands at 320 k-points) on 16 vCPUs (AMD EPYC), summing to 99 s.", "BoltzTraP2, band interpolation and Boltzmann transport, 4 runs (12 atoms, 5 bands): from 3 s (48 irreducible k-points) to 5 s (630 irreducible k-points) on 4 vCPUs (AMD EPYC), summing to 16 s.", "Together these used 29 vCPU-minutes."]}}